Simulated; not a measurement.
{"formula": "YCuSnSe3", "space_group": "P2_1/m", "property": "spin–orbit splittings at the band edges", "method": {"name": "r²SCAN with spin–orbit coupling", "program": "dft", "known_error": "In our tests on 11 semiconductors with no atom heavier than tellurium, r²SCAN's split-off energies were typically 5% under the measured ones (in Carrier and Wei, arXiv:cond-mat/0403409), while its gaps are usually too narrow, and its spin splittings have had only one test against measurement (Sakano et al., arXiv:1205.3005)."}, "notes": ["The bands, and so the gap, were made self-consistent with spin–orbit coupling, with no atom moved.", "The crystal has an inversion, which with time reversal keeps every level twofold, so no band's spins are split.", "Coordinates of k are in the reciprocal axes of the conventional cell.", "The remaining notes are on the crystal's structure and ground state.", "r²SCAN+rVV10 puts Cu's and Ag's filled d levels too high, so such a compound's gap is typically 0.6 to 1.1 eV too narrow, and can close."], "structure": {"cell": {"a": 8.422, "b": 4.005, "c": 8.856, "beta": 103.46}, "sites": [["Y", "2e", 0.1734, 0.25, 0.1699], ["Cu", "2e", 0.5784, 0.25, 0.5777], ["Sn", "2e", 0.6851, 0.25, 0.236], ["Se", "2e", 0.0691, 0.25, 0.8349], ["Se", "2e", 0.275, 0.25, 0.4946], ["Se", "2e", 0.5981, 0.25, 0.8635]], "relaxed_in": "r²SCAN+rVV10", "starting_structure": "a calculated one from the Alexandria database"}, "values": {"r²SCAN_gap_without_the_coupling_eV": 1.19, "r²SCAN_gap_with_the_coupling_eV": 1.17, "valence_top_at": "near k = (0.41, 0.07, −0.47)", "conduction_bottom_at": "near k = (0, 0, 0.17)", "valence_spin_splitting_meV": 0, "valence_spin_splitting_coefficient_α_eV_Å": 0, "conduction_spin_splitting_meV": 0, "conduction_spin_splitting_coefficient_α_eV_Å": 0}, "ground_state": {"method": "r²SCAN+rVV10", "program": "dft", "energy_above_hull_meV_per_atom": 50, "magnetic_order": "none"}, "notes_on_the_results": {"notes": ["Without the coupling, neither edge is a threefold level that lies clear of the other bands, so no split-off energy is given."]}, "run_times": {"this_property": ["r²SCAN single point, 2 runs (12 atoms): 16 s (36 k-points) and 31 s (144 k-points) on 4 vCPUs (Intel Xeon).", "r²SCAN single point with band energies (12 atoms, 36 k-points, bands at 93 k-points): 14 s on 16 vCPUs (Intel Xeon).", "r²SCAN single point with band energies, 3 runs (12 atoms, 36 k-points): from 14 s (bands at 6 k-points) to 29 s (bands at 41 k-points) on 4 vCPUs (Intel Xeon), summing to 66 s.", "r²SCAN+SOC single point with band energies (12 atoms, 36 k-points, with a search for the band edges over many further k-points): 34 s on 16 vCPUs (Intel Xeon).", "Together these used 20 vCPU-minutes."]}}